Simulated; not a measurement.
{"formula": "Bi3AlMo2O12", "space_group": "C2/c", "property": "refractive index and optical absorption", "method": {"name": "r²SCAN by independent particles, moved to HSE06's gap, without excitons, local fields, phonons or spin–orbit coupling", "program": "dft", "known_error": "In our tests on 54 crystals with direct gaps over 1.2 eV, it missed the refractive index measured below the gap by 3% on average, while Abbe numbers were about a quarter too high, and absorption near the edge was often only half the measured."}, "notes": ["If p, d or f levels of Bi form a band edge, spin–orbit coupling mixes them, which can shrink the spread between polarisations.", "The onsets share the error of HSE06's gap. In our tests on 25 oxides of early transition metals to which it gave 2 to 4 eV, HSE06 missed the measured gap, mostly an edge of absorption, by 0.4 eV on average, and was usually too wide.", "Coordinates of k are in the reciprocal axes of the conventional cell.", "The remaining notes are on the crystal's structure and ground state.", "With spin–orbit coupling a gap in r²SCAN is usually too narrow, so it needn't be nearer the real one than the gap without."], "caution": "Some of these results are doubtful; see the notes after them.", "values": {"refractive_index_at_long_wavelengths": 2.27, "electronic_permittivity": 5.15, "refractive_index_at_589_nm": 2.36, "refractive_index_at_589_nm_by_polarisation": {"along b": 2.3, "at 24° from c": 2.37, "at 42° from a": 2.4}, "birefringence_at_long_wavelengths": 0.076, "birefringence_at_589_nm": 0.101, "abbe_number": 19, "onset_of_direct_absorption_at_1_per_μm_eV": 3.83, "onset_above_band_gap_eV": 0.04, "onset_of_direct_absorption_at_10_per_μm_eV": 3.88, "direct_absorption_at_589_nm_per_μm": 0, "efficiency_of_an_ideal_solar_cell_0.5_μm_thick_by_direct_absorption_percent": 0.2}, "structure": {"cell": {"a": 16.849, "b": 11.672, "c": 5.211, "beta": 107.73}, "sites": [["Bi", "4e", 0, 0.1527, 0.25], ["Bi", "8f", 0.1467, 0.3887, 0.3993], ["Al", "4e", 0, 0.6252, 0.25], ["Mo", "8f", 0.1702, 0.1278, 0.9278], ["O", "8f", 0.0461, 0.2965, 0.535], ["O", "8f", 0.0833, 0.4524, 0.9801], ["O", "8f", 0.0926, 0.0471, 0.6964], ["O", "8f", 0.1169, 0.2072, 0.1269], ["O", "8f", 0.2173, 0.2132, 0.7387], ["O", "8f", 0.2493, 0.0413, 0.1463]], "relaxed_in": "r²SCAN", "starting_structure": "a guess, made by putting other elements into another crystal's structure, and relaxing or resizing it with learned potentials"}, "ground_state": {"method": "r²SCAN", "program": "dft", "energy_above_hull_meV_per_atom": 1, "magnetic_order": "none"}, "notes_on_the_results": {"notes": ["Every transition is moved up by 0.78 eV, which makes the least direct gap 3.83 eV, as in HSE06. The band gap in HSE06 is 3.79 eV, and without phonons nothing is absorbed between the two.", "The transition across r²SCAN's least direct gap, at a point near k = (0.5, 0, −0.43), is allowed: its Kane energy 2|p|²/m is 1.01 eV, as a mean over polarisations.", "Some polarisation reaches 1 per μm at 3.83 eV, and at 4.14 eV all of them do, a spread of 0.31 eV. The first polarisation lies nearly perpendicular to the ab plane and the last along b, 90° apart.", "Up to 11 eV, the mean ε₂, smoothed by 0.1 eV, has peaks of 2.8 at 4.0 eV, 6.2 at 5.9 eV and 7.6 at 8.4 eV.", "Spin–orbit coupling, which is left out, narrows the least direct gap by 0.14 eV, and may move the onsets by as much.", "The remaining notes are on the crystal's structure and ground state.", "The ground state's band edges weren't searched for again with spin–orbit coupling, so its gap with that may be too wide.", "Without spin–orbit coupling, a wide gap in r²SCAN of an oxide of Bi is typically within about 10% of the measured edge of absorption."]}, "run_times": {"this_property": ["HSE06 single point with band energies (36 atoms, 12 k-points, bands at 9 k-points): 35 s on 16 vCPUs (AMD EPYC).", "r²SCAN single point with independent-particle optics (36 atoms, 40 k-points, 20-point k-mesh for the optics, 274 bands, k·p interpolation between the k-points): 41 s on 16 vCPUs (AMD EPYC).", "r²SCAN single point with independent-particle optics (36 atoms, 40 k-points, 1 k-point for the optics, 76 empty bands): 26 s on 16 vCPUs (AMD EPYC).", "Together these used 27 vCPU-minutes."]}}